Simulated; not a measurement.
{"material": "amorphous SiO₂/largely crystalline HfO₂ with an oxide layer of 50% Nd and 50% W", "family": "dipole layers between amorphous silica and largely crystalline hafnia", "design": {"dopant": "W", "codopant": "Nd", "share": 50}, "added_cations_1e14_per_cm2": {"Nd": 3.63, "W": 3.63}, "method": "Learned potentials made this structure. NEP89 quenched the two films, and PET-MAD relaxed them, and then, with every mass set to 25 u, melted the middle of the stack at 5000 K, held it at 3200 K for 4.5 ps, cooled it to 1400 K in 9 ps and then to 100 K, and relaxed it. r²SCAN in our DFT code at 500 eV (PAW, Γ point, dipole correction) then relaxed it for up to 12 steps, towards 0.12 eV/Å. Atoms tagged 0 stayed where the potentials put them, and those tagged 2 moved as one body. The undoped stacks' and crystalline oxides' values were calculated beforehand in our DFT code, with the same PAW files. A threshold shift is the vacuum step of a blank, which is the same stack with a layer of HfO₂, less this stack's. The learned potential is poor for open 4f shells, so it melted La in place of Nd, and only the DFT relaxation tells the two apart. There Nd is trivalent, with its 4f electrons held in the core, so their levels are left out of the gap.", "check_against_measurements": "This method missed its check: for six elements, differences between mean shifts were 0.32 V off, where 0.25 was allowed and predicting no change gives 0.44. That supports a large change's direction, and not its size. The other quantities are unchecked. No measured shift was compared for Nd. No measured shift was compared for W.", "limits": "There is no silicon channel, gate metal or fixed charge, and the layer was put at the interface by hand. The potentials have no explicit long-range electrostatics. PET-MAD's energies favour large dipoles more than r²SCAN's do, so it probably exaggerates differences between layers. The slab's free faces can set its gap. The melt's height is fixed by an assumed volume for each oxide, which the added thickness mostly repeats.", "note": "This is one small glass. Its step scatters from glass to glass by 0.6 to 1.2 V, depending on the layer, so only the mean of many is a prediction. A state's shares are as our DFT code divides it among the atoms, and another division would give other shares.", "caution": "Some of these results are doubtful; see the notes after them.", "zero_of_the_shifts": "The blank only adds HfO₂ to HfO₂, which should shift nothing, yet its vacuum step lies 0.26 ± 0.05 V from that of the stack with no layer, for an unknown cause. So the zero of these shifts is unsure by about that much, and those from the blank were mostly more negative than the measured ones.", "threshold_shift_of_all_cells_V": {"mean": -0.322, "standard_error": 0.081, "cells": 128, "mean_from_the_stack_with_no_layer": -0.058}, "r2SCAN": {"vacuum_step_hafnia_less_silica_eV": -1.54, "slab_gap_eV": 3.625, "highest_filled_state_shares": {"O": 0.95, "Si": 0.02, "Hf": 0.0, "W": 0.0, "Nd": 0.02}, "lowest_empty_state_shares": {"O": 0.4, "Si": 0.01, "Hf": 0.02, "W": 0.54, "Nd": 0.03}, "threshold_shift_V": 0.25, "largest_force_left_eV_per_angstrom": 0.085, "dopants": {"Nd": {"effective_coordination_number": 5.81, "oxygen_bond_angstrom": 2.386, "share_of_its_oxygens_on_Si": 0.3, "share_of_its_oxygens_on_Hf": 0.35}, "W": {"effective_coordination_number": 3.97, "oxygen_bond_angstrom": 1.785, "share_of_its_oxygens_on_Si": 0.06, "share_of_its_oxygens_on_Hf": 0.44}}, "Si_O_Si_bridges": 46, "oxygens_on_one_Si": 5, "O_O_bonds": 0}, "structure_from_the_learned_potentials": {"cell_angstrom": [10.5, 10.5, 30.0], "elements": "O O O Si O Si Si Si Si O O O Si O O Si O O Si O Si O O Si O Si O Si O Si O O O O O Si O O Si O Si O O O O O O Si O O O O O O O Si O Si Si Si Si O Si O O O O O Si O O O O Hf O Hf Hf O O O O O O O O O Hf Hf O O O Hf O Hf O O O O Hf O Hf O O O Hf O Hf Hf O O O O Hf Hf Hf O Hf Hf O Hf O O O Hf Hf Hf O O O Hf O Hf O O O O O O O O Hf O O O O O O W O O O O W O O O O O W Nd O W Nd O O O Nd O O Nd", "tags": "10100111100101111100001100001000111111010101001000010001111010110101010022122122122221112121112222212211211121221221111211112212122111212111122211111111111111111111111111", "positions_angstrom": [[2.302, 4.988, 10.416], [8.64, 5.703, 7.513], [2.34, 9.767, 9.039], [5.654, 4.928, 6.703], [6.681, 10.021, 8.813], [6.08, 1.031, 9.084], [9.383, 4.145, 10.903], [2.594, 6.204, 11.408], [1.324, 4.64, 9.174], [6.353, 4.644, 8.15], [8.553, 8.902, 7.395], [1.11, 1.777, 12.505], [1.719, 0.686, 8.494], [8.527, 2.966, 11.745], [9.672, 6.973, 13.959], [9.885, 9.453, 11.286], [4.851, 0.779, 10.078], [0.957, 9.882, 11.404], [2.967, 1.622, 5.925], [2.766, 3.223, 5.614], [8.082, 9.222, 8.892], [2.188, 3.916, 7.983], [7.421, 7.985, 9.736], [1.778, 0.799, 11.43], [8.873, 7.211, 5.366], [7.969, 4.474, 8.36], [9.904, 9.843, 5.354], [2.728, 4.519, 6.568], [9.843, 5.221, 11.982], [0.227, 0.651, 5.895], [0.451, 7.987, 6.735], [4.494, 1.259, 5.432], [6.077, 4.123, 11.765], [9.314, 9.789, 9.767], [8.228, 4.692, 9.915], [3.156, 8.4, 9.202], [1.605, 1.464, 9.912], [5.679, 6.571, 10.744], [8.563, 2.838, 5.972], [3.308, 0.357, 11.903], [8.208, 5.837, 5.942], [6.963, 2.202, 9.837], [2.876, 1.287, 7.519], [9.06, 10.28, 12.368], [8.455, 3.114, 7.586], [5.592, 3.574, 5.838], [1.469, 6.594, 12.521], [9.53, 8.482, 6.181], [0.432, 0.506, 7.51], [6.58, 5.996, 5.895], [1.726, 0.815, 5.233], [2.828, 7.617, 10.617], [4.114, 5.325, 6.829], [0.811, 6.047, 8.522], [7.326, 1.817, 5.557], [10.305, 6.698, 12.539], [5.517, 9.196, 11.498], [4.953, 0.315, 11.678], [5.883, 8.099, 10.267], [1.43, 6.865, 7.27], [6.889, 2.743, 11.382], [1.761, 5.754, 6.118], [5.555, 5.663, 12.073], [0.094, 3.802, 9.853], [8.563, 4.352, 5.286], [3.896, 5.802, 12.308], [5.712, 1.647, 7.67], [4.763, 8.426, 9.142], [5.797, 2.002, 6.099], [9.875, 7.831, 11.458], [2.737, 7.598, 7.9], [9.898, 2.016, 5.591], [8.139, 3.031, 22.954], [9.613, 10.03, 24.338], [7.414, 1.924, 14.511], [9.615, 3.03, 24.338], [1.776, 8.28, 23.235], [10.482, 0.071, 15.879], [0.409, 4.778, 24.706], [2.889, 6.53, 22.951], [4.322, 7.579, 18.005], [5.61, 6.532, 22.757], [8.468, 1.281, 24.767], [3.217, 4.78, 24.765], [8.137, 6.533, 22.955], [6.58, 9.868, 19.095], [5.331, 3.026, 20.571], [2.588, 4.566, 19.12], [0.408, 8.28, 24.709], [7.302, 8.277, 17.306], [5.609, 10.03, 22.758], [5.335, 10.073, 20.68], [1.102, 4.866, 17.365], [0.198, 6.52, 20.608], [0.362, 3.029, 22.75], [5.657, 1.28, 24.714], [2.891, 3.03, 22.95], [8.468, 8.282, 24.767], [4.363, 3.029, 24.341], [3.679, 5.109, 17.474], [7.026, 1.281, 23.242], [3.216, 1.281, 24.764], [1.797, 6.546, 19.256], [1.905, 8.607, 17.202], [7.028, 4.781, 23.241], [1.51, 1.312, 21.126], [5.378, 6.572, 20.719], [2.642, 8.396, 19.265], [0.36, 10.029, 22.752], [6.701, 4.786, 21.167], [0.36, 6.53, 22.752], [8.469, 4.783, 24.766], [8.06, 8.187, 19.351], [7.024, 8.281, 23.244], [1.778, 4.778, 23.235], [4.06, 10.071, 18.854], [2.732, 1.264, 19.365], [5.537, 9.178, 17.434], [1.505, 4.714, 21.034], [4.36, 10.03, 24.342], [3.902, 2.918, 19.073], [1.365, 2.879, 19.094], [4.195, 4.99, 20.417], [7.923, 4.877, 19.506], [1.777, 1.28, 23.235], [9.613, 6.53, 24.338], [1.487, 8.301, 21.062], [5.657, 4.779, 24.711], [9.207, 3.496, 18.345], [4.36, 6.529, 24.341], [5.612, 3.029, 22.757], [0.008, 10.0, 20.629], [6.772, 8.297, 21.094], [9.491, 8.203, 20.908], [3.215, 8.28, 24.763], [2.447, 0.976, 17.14], [0.408, 1.281, 24.706], [6.663, 1.278, 20.998], [9.454, 4.666, 20.812], [6.682, 6.466, 19.21], [0.171, 2.994, 20.714], [2.888, 10.03, 22.951], [8.137, 10.031, 22.954], [5.656, 8.28, 24.716], [9.489, 1.383, 20.546], [9.263, 6.487, 19.068], [3.307, 6.456, 15.063], [10.038, 4.247, 16.871], [5.066, 10.442, 13.563], [6.128, 1.489, 12.141], [5.881, 0.459, 16.381], [6.705, 3.259, 19.115], [4.392, 6.386, 16.463], [4.157, 1.223, 20.86], [2.46, 9.815, 14.731], [6.173, 6.448, 13.324], [9.239, 9.803, 18.993], [5.087, 8.273, 15.629], [6.455, 0.46, 14.657], [9.809, 1.367, 13.778], [8.933, 5.503, 16.339], [1.655, 10.126, 16.284], [3.869, 8.235, 13.621], [1.461, 10.08, 19.249], [4.191, 8.222, 20.652], [7.634, 9.685, 14.619], [7.994, 1.261, 18.823], [10.209, 3.059, 15.586], [5.946, 5.692, 16.076], [7.681, 7.159, 15.066]]}, "structure_after_r2SCAN": {"cell_angstrom": [10.5, 10.5, 30.0], "elements": "O O O Si O Si Si Si Si O O O Si O O Si O O Si O Si O O Si O Si O Si O Si O O O O O Si O O Si O Si O O O O O O Si O O O O O O O Si O Si Si Si Si O Si O O O O O Si O O O O Hf O Hf Hf O O O O O O O O O Hf Hf O O O Hf O Hf O O O O Hf O Hf O O O Hf O Hf Hf O O O O Hf Hf Hf O Hf Hf O Hf O O O Hf Hf Hf O O O Hf O Hf O O O O O O O O Hf O O O O O O W O O O O W O O O O O W Nd O W Nd O O O Nd O O Nd", "tags": "10100111100101111100001100001000111111010101001000010001111010110101010022122122122221112121112222212211211121221221111211112212122111212111122211111111111111111111111111", "positions_angstrom": [[2.28, 4.972, 10.406], [8.64, 5.703, 7.513], [2.336, 9.766, 9.048], [5.654, 4.928, 6.703], [6.681, 10.021, 8.813], [6.069, 1.019, 9.084], [9.382, 4.115, 10.894], [2.567, 6.193, 11.387], [1.308, 4.629, 9.162], [6.353, 4.644, 8.15], [8.553, 8.902, 7.395], [1.138, 1.825, 12.482], [1.719, 0.686, 8.494], [8.531, 2.931, 11.74], [9.625, 6.94, 13.929], [9.863, 9.432, 11.275], [4.856, 0.738, 10.087], [0.913, 9.925, 11.438], [2.967, 1.622, 5.925], [2.766, 3.223, 5.614], [8.082, 9.222, 8.892], [2.188, 3.916, 7.983], [7.426, 7.972, 9.717], [1.784, 0.815, 11.427], [8.873, 7.211, 5.366], [7.969, 4.474, 8.36], [9.904, 9.843, 5.354], [2.728, 4.519, 6.568], [9.847, 5.205, 11.951], [0.227, 0.651, 5.895], [0.451, 7.987, 6.735], [4.494, 1.259, 5.432], [6.081, 4.08, 11.756], [9.326, 9.776, 9.75], [8.221, 4.669, 9.918], [3.156, 8.399, 9.199], [1.608, 1.468, 9.904], [5.693, 6.518, 10.676], [8.563, 2.838, 5.972], [3.301, 0.353, 11.895], [8.208, 5.837, 5.942], [6.964, 2.174, 9.84], [2.876, 1.287, 7.519], [8.966, 10.218, 12.33], [8.455, 3.114, 7.586], [5.592, 3.574, 5.838], [1.464, 6.565, 12.518], [9.53, 8.482, 6.181], [0.432, 0.506, 7.51], [6.58, 5.996, 5.895], [1.726, 0.815, 5.233], [2.829, 7.609, 10.613], [4.114, 5.325, 6.829], [0.811, 6.047, 8.522], [7.326, 1.817, 5.557], [10.297, 6.679, 12.527], [5.495, 9.122, 11.476], [4.943, 0.267, 11.69], [5.884, 8.06, 10.227], [1.43, 6.865, 7.27], [6.894, 2.693, 11.384], [1.761, 5.754, 6.118], [5.558, 5.616, 12.005], [0.078, 3.779, 9.824], [8.563, 4.352, 5.286], [3.901, 5.784, 12.245], [5.712, 1.647, 7.67], [4.762, 8.406, 9.113], [5.797, 2.002, 6.099], [9.91, 7.811, 11.426], [2.737, 7.598, 7.9], [9.898, 2.016, 5.591], [8.016, 2.739, 22.84], [9.49, 9.738, 24.225], [7.568, 1.661, 14.501], [9.492, 2.738, 24.225], [1.652, 7.988, 23.122], [10.551, -0.202, 15.5], [0.286, 4.486, 24.592], [2.766, 6.238, 22.837], [4.26, 7.339, 17.87], [5.486, 6.24, 22.643], [8.344, 0.989, 24.653], [3.093, 4.488, 24.651], [8.014, 6.241, 22.841], [6.498, 9.588, 19.01], [5.2, 2.765, 20.454], [2.49, 4.284, 18.964], [0.285, 7.988, 24.595], [7.261, 8.024, 17.224], [5.485, 9.738, 22.644], [5.218, 9.781, 20.567], [0.996, 4.605, 17.318], [0.108, 6.234, 20.486], [0.239, 2.737, 22.637], [5.534, 0.987, 24.6], [2.768, 2.738, 22.836], [8.345, 7.99, 24.654], [4.239, 2.737, 24.227], [3.626, 4.843, 17.348], [6.903, 0.989, 23.129], [3.092, 0.989, 24.65], [1.722, 6.27, 19.154], [1.786, 8.342, 17.078], [6.904, 4.489, 23.127], [1.41, 1.031, 21.01], [5.284, 6.29, 20.6], [2.55, 8.114, 19.128], [0.236, 9.737, 22.638], [6.593, 4.508, 21.052], [0.237, 6.238, 22.638], [8.346, 4.49, 24.652], [7.98, 7.91, 19.246], [6.901, 7.989, 23.13], [1.655, 4.486, 23.122], [3.982, 9.799, 18.728], [2.634, 0.979, 19.232], [5.491, 8.948, 17.32], [1.406, 4.421, 20.91], [4.236, 9.737, 24.228], [3.795, 2.64, 18.95], [1.264, 2.588, 18.963], [4.098, 4.71, 20.289], [7.817, 4.584, 19.394], [1.654, 0.988, 23.121], [9.49, 6.238, 24.224], [1.386, 8.014, 20.945], [5.534, 4.487, 24.597], [9.06, 3.185, 18.208], [4.237, 6.236, 24.227], [5.489, 2.737, 22.643], [-0.083, 9.72, 20.512], [6.666, 8.003, 20.988], [9.401, 7.913, 20.797], [3.092, 7.988, 24.649], [2.371, 0.685, 17.025], [0.285, 0.989, 24.592], [6.561, 0.99, 20.894], [9.346, 4.361, 20.687], [6.591, 6.18, 19.094], [0.086, 2.709, 20.598], [2.764, 9.738, 22.837], [8.014, 9.739, 22.84], [5.533, 7.988, 24.602], [9.395, 1.108, 20.47], [9.178, 6.192, 18.958], [3.336, 6.262, 14.946], [9.947, 3.977, 16.783], [5.09, 10.323, 13.516], [6.123, 1.454, 12.152], [5.924, 0.25, 16.334], [6.577, 2.973, 19.019], [4.38, 6.125, 16.358], [4.054, 0.94, 20.737], [2.653, 9.506, 14.661], [6.135, 6.438, 13.26], [9.147, 9.539, 18.898], [5.166, 7.999, 15.544], [6.514, 0.259, 14.611], [9.87, 1.246, 13.687], [8.879, 5.234, 16.182], [1.667, 9.834, 16.095], [4.082, 8.028, 13.528], [1.381, 9.792, 19.152], [4.091, 7.938, 20.522], [7.573, 9.389, 14.575], [7.847, 0.988, 18.856], [10.202, 2.798, 15.515], [5.941, 5.428, 15.969], [7.646, 6.958, 15.054]]}, "notes_on_the_results": {"known_limit": "Where our DFT code holds a lanthanide's 4f shell in the core, it uses pslibrary's PAW files with an added f projector. That projector was set by agreement with VASP, so a repeat in VASP isn't wholly independent. "}, "run_times": ["melt and quench of 2 cells with the learned potential PET-MAD, 64 runs (170 atoms): 2,180 to 5,684 s each on 4 vCPUs (AMD EPYC, Intel Xeon).", "r²SCAN relaxation in our DFT code, 128 runs (170 atoms): 143 to 1,262 s each on 16 vCPUs (AMD EPYC, Intel Xeon).", "HSE06 single point in our DFT code, 4 runs (170 atoms): 430 to 771 s each on 16 vCPUs (AMD EPYC, Intel Xeon)."]}